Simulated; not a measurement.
{"formula": "GaAl5", "space_group": "Cmmm", "property": "plasma frequency and Fermi velocity", "method": {"name": "r²SCAN", "program": "The DFT code and BoltzTraP2 26.3.1", "known_error": "In our tests on 28 metals, its plasma frequencies missed the measured ones by 13% in the median and were mostly too high, most of all in the magnets Fe and FeSn, at 1.7 and 2.6 times the measured."}, "notes": ["BoltzTraP2 interpolated the bands from 6380 irreducible k-points. The sums over the Fermi surface are at 300 K, without spin–orbit coupling. The plasma frequency is Drude's, unscreened. All electrons are taken to have one mean free path λ, which isn't calculated. Correlations that make electrons heavier are left out."], "values": {"plasma_frequency_eV": 11.27, "rms_fermi_velocity_1e5_m_per_s": 14.5, "resistivity_times_mean_free_path_1e-16_ohm_m2": 5.95, "lowest_plasma_frequency_eV": 10.81, "highest_plasma_frequency_eV": 11.57, "resistivity_times_mean_free_path_along_best_axis_1e-16_ohm_m2": 5.66, "resistivity_times_mean_free_path_along_worst_axis_1e-16_ohm_m2": 6.45}, "structure": {"cell": {"a": 3.982, "b": 11.972, "c": 4.037}, "sites": [["Ga", "2a", 0, 0, 0], ["Al", "2c", 0.5, 0, 0.5], ["Al", "4i", 0, 0.3322, 0], ["Al", "4j", 0, 0.168, 0.5]], "relaxed_in": "r²SCAN", "starting_structure": "a calculated one from the Alexandria database"}, "ground_state": {"method": "r²SCAN", "program": "dft", "energy_above_hull_meV_per_atom": 32, "magnetic_order": "none"}, "notes_on_the_results": {"notes": ["The plasma frequency is 11.57 eV along c, 11.41 along a and 10.81 along b, with a root mean square of 11.27. On their own k-mesh, these sums have 0.37 states per eV and atom at the Fermi level.", "The resistivity times λ is 5.66 × 10⁻¹⁶ Ω m² along c, 5.80 along a and 6.45 along b, with a harmonic mean of 5.95."]}, "run_times": {"this_property": ["r²SCAN single point with band energies, 5 runs (6 atoms, 480 k-points): from 7 s to 13 s (both of those: bands at 320 k-points) on 4 vCPUs (AMD EPYC), summing to 49 s.", "r²SCAN single point with band energies, 6 runs (6 atoms, 480 k-points): from 7 s (bands at 342 k-points) to 14 s (bands at 2,346 k-points) on 16 vCPUs (AMD EPYC), summing to 58 s.", "BoltzTraP2, band interpolation and Boltzmann transport, 4 runs (6 atoms, 6 bands): from 9 s (342 irreducible k-points) to 36 s (2,346 irreducible k-points) on 4 vCPUs (AMD EPYC), summing to 70 s.", "BoltzTraP2, band interpolation and Boltzmann transport (6 atoms, 6 bands, 6,380 irreducible k-points): 3.9 min on 32 vCPUs (Intel Xeon).", "Together these used 2.4 vCPU-hours."]}}